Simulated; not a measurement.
{"formula": "Cs2YPaSe4", "space_group": "P2/m", "property": "orbital make-up of the electronic states", "method": {"name": "r²SCAN+rVV10, with Löwdin's projections of the states", "program": "our DFT code", "known_error": "In our tests on 61 crystals, our DFT code and VASP agreed within 0.05 eV on a centre and 1 point on a share nine times in ten, but another choice of orbitals often changes a share by 10 to 60% of itself, and typically moves a centre by 0.1 eV, or by 0.3 for an early metal's d and 0.7 for a metal's p."}, "notes": ["Our DFT code projects the states on free atoms' orbitals, made orthogonal by Löwdin's method, and our own script averages over energy, so counts and shares are approximate.", "A shell's centre is the mean energy of the middle 80% of its filled states, over all its element's atoms, and its marks are the means around their 10% and 90% points. Its count includes its share of the bonds, so a formally empty shell has one too.", "Energies are from the Fermi level, and states are counted down to −12 eV, or −17 for Cs 5p, Y 4d, Pa 6d and Se 4p. A shell may have gaps between its marks, so its centre is a mean and needn't be a level. Weight in a distant band can pull a mark far out, and the centre too.", "In reality the 5f states of Pa are much changed by spin–orbit coupling and by correlation, which are left out, so their figures are only a rough guide.", "Densities of states are of both spins, and are converged to about 5%, except beside narrow peaks and in dips. Those at the Fermi level are averaged over about 0.1 eV, so beside a steep edge they take in its tail.", "The empty d shell of Cs isn't projected on, though those of Ca, Sr and Ba are. So the other atoms' figures take in part of that weight, and can read up to about a fifth higher than they would beside one of those three.", "The rest of the states lies in shells that aren't named, such as most elements' outer s, or in no orbital, as between the atoms. Most metals' empty p shells aren't projected on, so their neighbours' counts and shares take in part of that weight.", "The d shells of Y and Pa are wide enough to take in part of the neighbours' states, so their weight in the filled states and at the Fermi level can be too high.", "These states are calculated without spin–orbit coupling, which would split Cs 5p and Se 4p.", "The remaining notes are on the crystal's structure and ground state.", "Few compounds of Pa have been made, so a missing competing phase is likelier than usual.", "A partly filled 5f shell has several states in r²SCAN, and a calculation can end in one that is up to 0.1 eV per atom above the lowest, with another gap and another ranking of the magnetic orders.", "r²SCAN puts the filled 5f levels of protactinium too high and the empty ones too low, which can close a gap.", "r²SCAN+rVV10 can give a metal moments that are too large, or that the real one lacks, and can choose the wrong order."], "caution": "The crystal's structure or ground state is in some doubt; see the notes after the results.", "structure": {"cell": {"a": 7.363, "b": 4.218, "c": 8.705, "beta": 106.18}, "sites": [["Cs", "1a", 0, 0, 0], ["Cs", "1e", 0.5, 0.5, 0], ["Y", "1f", 0, 0.5, 0.5], ["Pa", "1g", 0.5, 0, 0.5], ["Se", "2m", 0.2264, 0, 0.6885], ["Se", "2n", 0.2652, 0.5, 0.3086]], "relaxed_in": "r²SCAN+rVV10", "starting_structure": "a calculated one from the Alexandria database"}, "values": {"filled_shells": {"Cs 5p": {"electrons_per_atom": 6.0, "centre_eV": -10.45, "lower_mark_eV": -10.9, "upper_mark_eV": -10.2}, "Y 4d": {"electrons_per_atom": 1.8, "centre_eV": null, "lower_mark_eV": null, "upper_mark_eV": -2.1}, "Pa 6d": {"electrons_per_atom": 2.4, "centre_eV": null, "lower_mark_eV": null, "upper_mark_eV": -1.2}, "Pa 5f": {"electrons_per_atom": 1.9, "centre_eV": -0.88, "lower_mark_eV": -3.5, "upper_mark_eV": 0.0}, "Se 4p": {"electrons_per_atom": 4.8, "centre_eV": -3.8, "lower_mark_eV": -4.9, "upper_mark_eV": -2.9}}, "states_at_the_fermi_level_per_eV_per_atom": 0.5, "mean_states_per_eV_per_atom_in_ranges_from_the_fermi_level": {"−1.5 to 0 eV": 0.16, "−0.3 to 0 eV": 0.6, "0 to 0.3 eV": 0.26, "0 to 1.5 eV": 0.92}, "shares_at_the_fermi_level_percent": {"Pa 5f": 57, "Pa 6d": 22, "Y 4d": 8, "Se 4p": 4, "the rest": 8}, "states_at_the_fermi_level_per_eV_per_atom_of_its_element": {"Y 4d": 0.31, "Pa 6d": 0.89, "Pa 5f": 2.29, "Se 4p": 0.04}}, "ground_state": {"method": "r²SCAN+rVV10", "program": "our DFT code", "energy_above_hull_meV_per_atom": 16, "magnetic_order": "antiferromagnetic"}, "notes_on_the_results": {"notes": ["Part of Y 4d lies far down, among the s bands, which pull its lower mark down to −12.0 eV, and can pull its centre too, which comes out at −4.53 eV, so neither is given as a value.", "Part of Pa 6d lies far down, among the s bands, which pull its lower mark down to −13.7 eV, and can pull its centre too, which comes out at −4.94 eV, so neither is given as a value.", "Within 1.5 eV of the Fermi level the density of states, per eV and atom and averaged over about 0.1 eV, is highest (1.99) at +1.45 eV. Unaveraged, it is under 0.002, as in a gap or a very light band, from about −2.55 to −0.45 eV.", "The remaining notes are on the crystal's structure and ground state.", "The ground state's moments on protactinium are the spins alone, without the orbital moments that spin–orbit coupling brings. The real moments on protactinium, and their order, may be quite different, or they may vanish."]}, "run_times": {"this_property": ["Our DFT code, r²SCAN+rVV10 single point with density of states (16 atoms, 135 k-points, 576-point k-mesh for the density of states, spin-polarised): 3.1 min on 16 vCPUs (Intel Xeon)."]}}